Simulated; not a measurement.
{"formula": "Fe2RuIr9", "space_group": "P4/mmm", "property": "electric field gradients and quadrupole couplings", "method": {"name": "r²SCAN", "program": "dft", "known_error": "These runs use the DFT code's usual PAW data, as the ground state did."}, "notes": ["The gradients are for atoms at rest. Vzz is the tensor's principal value of largest size. A coupling is the size of eQVzz/h, for the isotope's tabulated quadrupole moment Q (Stone, IAEA, INDC(NDS)-0833, 2021). A site's number counts its element's sites in the structure's order.", "Spin–orbit coupling is left out, which can move the gradients at and beside Ir. In our tests it moved some heavy elements' by next to nothing, and Bi's in Bi₂Se₃ by over half.", "The remaining notes are on the crystal's structure and ground state.", "r²SCAN puts the magnetic metals Cr, Fe and Co too low in energy beside many of their compounds, so one that has been made can seem unstable, most of all where that element is among its competing phases.", "r²SCAN can give a metal moments that are too large, or that the real one lacks, and can choose the wrong order."], "caution": "Some of these results are doubtful; see the notes after them.", "structure": {"cell": {"a": 3.81, "c": 11.477}, "sites": [["Fe", "2g", 0, 0, 0.3374], ["Ru", "1a", 0, 0, 0], ["Ir", "1c", 0.5, 0.5, 0], ["Ir", "2e", 0, 0.5, 0.5], ["Ir", "2h", 0.5, 0.5, 0.3331], ["Ir", "4i", 0, 0.5, 0.1655]], "relaxed_in": "r²SCAN", "starting_structure": "a calculated one from the Alexandria database"}, "values": {"sites": {"Fe": {"Vzz_1e21_V_per_m2": -0.53, "asymmetry": 0.6}, "Ru": {"Vzz_1e21_V_per_m2": -0.81, "asymmetry": 0.49, "isotope": "101Ru", "quadrupole_coupling_size_MHz": 8.99, "highest_NQR_line_MHz": 2.59}, "Ir1": {"Vzz_1e21_V_per_m2": -1.17, "asymmetry": 0.62, "Vzz_axis": "along c", "isotope": "191Ir", "quadrupole_coupling_size_MHz": 23.1, "highest_NQR_line_MHz": 12.2}, "Ir2": {"Vzz_1e21_V_per_m2": -6.07, "asymmetry": 0.05, "Vzz_axis": "at right angles to c", "isotope": "191Ir", "quadrupole_coupling_size_MHz": 120, "highest_NQR_line_MHz": 59.9}, "Ir3": {"Vzz_1e21_V_per_m2": -5.09, "asymmetry": 0.03, "Vzz_axis": "along c", "isotope": "191Ir", "quadrupole_coupling_size_MHz": 100, "highest_NQR_line_MHz": 50.2}, "Ir4": {"Vzz_1e21_V_per_m2": -3.75, "asymmetry": 0.19, "Vzz_axis": "at right angles to c", "isotope": "191Ir", "quadrupole_coupling_size_MHz": 74.0, "highest_NQR_line_MHz": 37.3}}}, "ground_state": {"method": "r²SCAN", "program": "dft", "energy_above_hull_meV_per_atom": 7, "magnetic_order": "antiferromagnetic"}, "notes_on_the_results": {"notes": ["At Ir1, a coarser mesh of k-points changes the gradient by 23%.", "At Ir2, a coarser mesh of k-points changes the gradient by 5%.", "At Ir4, a coarser mesh of k-points changes the gradient by 9%.", "By Löwdin's projections in the DFT code, Ir2's d orbitals hold 7.95 electrons, and dxy + dx²−y² − (dxz + dyz)/2 − dz² is +0.09, with z along the axis of Vzz; Ir3's d orbitals hold 7.95 electrons, and dxy + dx²−y² − (dxz + dyz)/2 − dz² is +0.10, with z along the axis of Vzz; Ir4's d orbitals hold 7.89 electrons, and dxy + dx²−y² − (dxz + dyz)/2 − dz² is +0.05, with z along the axis of Vzz. These counts move charge from anions to cations, so they compare only between sites with like neighbours, and to about 0.03 electron. A positive imbalance makes Vzz more positive, but uneven p orbitals, which aren't counted, often outweigh it.", "The gradient at Ir1, Ir2, Ir3 and Ir4 is less sure than the known error says.", "At Fe and Ru, a coarser mesh of k-points may change the gradient by up to a quarter, or by 0.04 × 10²¹ V/m² where it is small.", "The gradients are those of the magnetic state, whose order, uneven filling of the orbitals or slight distortion can give a site a gradient or an asymmetry that the structure's symmetry forbids. Where it makes a site's atoms differ, the largest is given. Vzz runs from −6.07 to −3.28 at Ir2 and from −3.75 to −3.55 at Ir4. An NQR line leaves out the hyperfine field of that order, which would split it."]}, "run_times": {"this_property": ["r²SCAN single point with electric field gradients (24 atoms, 528 k-points, spin-polarised): 5.5 min on 16 vCPUs (Intel Xeon).", "r²SCAN single point with electric field gradients on a coarser k-mesh as a check (24 atoms, 270 k-points, spin-polarised): 2.7 min on 16 vCPUs (Intel Xeon).", "r²SCAN single point (24 atoms, 270 k-points, spin-polarised): 62 s on 16 vCPUs (AMD EPYC).", "Together these used 2.5 vCPU-hours."]}}